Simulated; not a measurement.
{"formula": "Ba2TiS4", "space_group": "P2_1/m", "property": "Bader charges", "method": {"name": "r²SCAN+rVV10, with Bader's analysis of the density", "program": "our DFT code", "known_error": "In our tests on over 100 crystals, our DFT code's and VASP's mean charges of an element differed by 0.01 e in the median, and by about 0.3 e at most, in perchlorates, where our DFT code's match a calculation with all the electrons."}, "notes": ["Sites are numbered by element in the order of the structure's list, and are given only where an element's atoms differ by 0.05 e or more.", "A Bader charge is not an oxidation state: in a salt it's usually smaller, and in an alloy it also counts how the atoms share the space.", "Our own script averages the atoms' charges, and gives any maximum of the density on a bond between two like atoms of a non-metal or metalloid to those atoms.", "The remaining notes are on the crystal's structure and ground state.", "The gap in r²SCAN+rVV10 is typically 20 to 30% too narrow, by our tests."], "structure": {"cell": {"a": 6.809, "b": 6.763, "c": 8.972, "beta": 109.54}, "sites": [["Ba", "2e", 0.2054, 0.25, 0.0388], ["Ba", "2e", 0.299, 0.25, 0.5794], ["Ti", "2e", 0.791, 0.25, 0.2116], ["S", "2e", 0.5777, 0.25, 0.3582], ["S", "2e", 0.63, 0.25, 0.9462], ["S", "4f", -0.0097, 0.0059, 0.7241]], "relaxed_in": "r²SCAN+rVV10", "starting_structure": "a calculated one from the Alexandria database"}, "values": {"mean_charges_e": {"Ba": 1.51, "Ti": 1.76, "S": -1.19}, "charges_of_unlike_sites_e": {"S1": -1.23, "S2": -1.23, "S3": -1.16}, "mean_basin_volumes_Å3": {"Ba": 26.9, "Ti": 9.9, "S": 32.7}}, "ground_state": {"method": "r²SCAN+rVV10", "program": "our DFT code", "energy_above_hull_meV_per_atom": 0, "magnetic_order": "none"}, "run_times": {"this_property": ["Our DFT code, r²SCAN+rVV10 single point with Bader charges (14 atoms, 96 k-points): 20 s on 16 vCPUs (AMD EPYC)."]}}